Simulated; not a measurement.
{"formula": "MgIn4GeSe8", "space_group": "R3m", "property": "orbital make-up of the electronic states", "method": {"name": "r²SCAN+rVV10, with Löwdin's projections of the states", "program": "our DFT code", "known_error": "In our tests on 61 crystals, our DFT code and VASP agreed within 0.05 eV on a centre and 1 point on a share nine times in ten, but another choice of orbitals often changes a share by 10 to 60% of itself, and typically moves a centre by 0.1 eV, or by 0.3 for an early metal's d and 0.7 for a metal's p."}, "notes": ["Our DFT code projects the states on free atoms' orbitals, made orthogonal by Löwdin's method, and our own script averages over energy, so counts and shares are approximate.", "A shell's centre is the mean energy of the middle 80% of its filled states, over all its element's atoms, and its marks are the means around their 10% and 90% points. Its count includes its share of the bonds, so a formally empty shell has one too.", "Energies are from the Fermi level, and states are counted down to −17 eV. A shell may have gaps between its marks, so its centre is a mean and needn't be a level. Weight in a distant band can pull a mark far out, and the centre too.", "Densities of states are of both spins, and are converged to about 5%, except beside narrow peaks and in dips. Those at the Fermi level are averaged over about 0.1 eV, so beside a steep edge they take in its tail.", "The rest of the states lies in shells that aren't named, such as most elements' outer s, or in no orbital, as between the atoms. Most metals' empty p shells aren't projected on, so their neighbours' counts and shares take in part of that weight.", "These states are calculated without spin–orbit coupling, which would split In 5p and Se 4p."], "structure": {"cell": {"a": 8.076, "c": 19.335}, "sites": [["Mg", "3a", 0, 0, 0], ["In", "3a", 0, 0, 0.2367], ["In", "9b", 0.1701, 0.8299, 0.4534], ["Ge", "3a", 0, 0, 0.6272], ["Se", "3a", 0, 0, 0.3763], ["Se", "3a", 0, 0, 0.866], ["Se", "9b", 0.1592, 0.8408, 0.7086], ["Se", "9b", 0.179, 0.821, 0.2022]], "relaxed_in": "r²SCAN+rVV10", "starting_structure": "a calculated one from the Alexandria database"}, "values": {"filled_shells": {"In 5s": {"electrons_per_atom": 1.0, "centre_eV": -6.63, "lower_mark_eV": -12.6, "upper_mark_eV": -4.3}, "In 5p": {"electrons_per_atom": 1.6, "centre_eV": null, "lower_mark_eV": null, "upper_mark_eV": -2.3}, "Ge 4s": {"electrons_per_atom": 1.9, "centre_eV": -6.37, "lower_mark_eV": -10.2, "upper_mark_eV": -0.2}, "Ge 4p": {"electrons_per_atom": 1.9, "centre_eV": null, "lower_mark_eV": null, "upper_mark_eV": -2.1}, "Se 4p": {"electrons_per_atom": 4.6, "centre_eV": -2.99, "lower_mark_eV": -5.8, "upper_mark_eV": -1.3}}, "states_at_the_fermi_level_per_eV_per_atom": null, "mean_states_per_eV_per_atom_in_ranges_from_the_fermi_level": {"−1.5 to 0 eV": 0.31, "−0.3 to 0 eV": 0.24, "0 to 0.3 eV": 0.018, "0 to 1.5 eV": 0.13}, "shares_at_the_fermi_level_percent": {"Se 4p": 66, "Ge 4s": 24, "In 5s": 3, "In 5p": 2, "Ge 4p": 1, "the rest": 4}, "states_at_the_fermi_level_per_eV_per_atom_of_its_element": null}, "ground_state": {"method": "r²SCAN+rVV10", "program": "our DFT code", "energy_above_hull_meV_per_atom": 54, "magnetic_order": "none"}, "notes_on_the_results": {"notes": ["Part of In 5p lies far down, among the s bands, which pull its lower mark down to −13.6 eV, and can pull its centre too, which comes out at −6.21 eV, so neither is given as a value.", "Part of Ge 4p lies far down, among the s bands, which pull its lower mark down to −12.8 eV, and can pull its centre too, which comes out at −4.58 eV, so neither is given as a value.", "No value is given for the states at the Fermi level, since the states vary too steeply with energy there for an average to describe them.", "Within 1.5 eV of the Fermi level the density of states, per eV and atom and averaged over about 0.1 eV, is highest (0.97) at −1.25 eV. Within 1.5 eV of the Fermi level it is lowest (0.016) at +0.20 eV."]}, "run_times": {"this_property": ["Our DFT code, r²SCAN+rVV10 single point with density of states (14 atoms, 6×6×6 k-mesh, 10×10×10 k-mesh for the density of states): 64 s on 16 vCPUs (AMD EPYC)."]}}